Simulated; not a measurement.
{"formula": "CuRh(SO4)2", "space_group": "C2/m", "property": "Bader charges", "method": {"name": "r²SCAN, with Bader's analysis of the density", "program": "our DFT code", "known_error": "In our tests on over 100 crystals, our DFT code's and VASP's mean charges of an element differed by 0.01 e in the median, and by about 0.3 e at most, in perchlorates, where our DFT code's match a calculation with all the electrons."}, "notes": ["Sites are numbered by element in the order of the structure's list, and are given only where an element's atoms differ by 0.05 e or more.", "A Bader charge is not an oxidation state: in a salt it's usually smaller, and in an alloy it also counts how the atoms share the space.", "Our own script averages the atoms' charges, and gives any maximum of the density on a bond between two like atoms of a non-metal or metalloid to those atoms.", "Electrons between the atoms, as in an electride, count as an atom's unless the density has a maximum there.", "The remaining notes are on the crystal's structure and ground state.", "r²SCAN binds monovalent Cu in oxides too weakly against divalent Cu and the metal, by about 0.1 eV for each Cu atom in our test against measurement. So it makes Cu₂O unstable against CuO and Cu, though the real one is stable.", "Without a U, r²SCAN can turn an insulating oxide or halide with moments into a metal.", "r²SCAN can give a metal moments that are too large, or that the real one lacks, and can choose the wrong order."], "values": {"mean_charges_e": {"Cu": 1.08, "Rh": 1.43, "S": 4.04, "O": -1.32}, "charges_of_unlike_sites_e": {"O1": -1.37, "O2": -1.31, "O3": -1.31}, "mean_basin_volumes_Å3": {"Cu": 10.9, "Rh": 12.5, "S": 3.7, "O": 13.4}}, "structure": {"cell": {"a": 7.917, "b": 5.244, "c": 6.67, "beta": 92.64}, "sites": [["Cu", "2a", 0, 0, 0], ["Rh", "2c", 0, 0, 0.5], ["S", "4i", 0.3461, 0, 0.2664], ["O", "4i", 0.241, 0, 0.0817], ["O", "4i", 0.2524, 0, 0.4526], ["O", "8j", 0.0417, 0.268, 0.7323]], "relaxed_in": "r²SCAN", "starting_structure": "a calculated one, made by putting other elements into a structure from the Materials Project or the Crystallography Open Database and relaxing it with the learned potential PET-OMat"}, "ground_state": {"method": "r²SCAN", "program": "our DFT code", "energy_above_hull_meV_per_atom": 40, "magnetic_order": "ferrimagnetic", "kind_of_order_is_decided_in_this_method": false}, "run_times": {"this_property": ["Our DFT code, r²SCAN single point with Bader charges (12 atoms, 756 k-points, spin-polarised): 57 s on 16 vCPUs (AMD EPYC)."]}}